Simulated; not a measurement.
{"formula": "CaAgZnF6", "space_group": "P4_2nm", "property": "electronic permittivity and Born charges", "method": {"name": "HSE06 perturbation theory, with the ions held, on the structure from r²SCAN, in its magnetic order and averaged over that order's domains", "program": "dft", "known_error": "In our tests of HSE06 on 15 magnetic insulators, beside four in which it gave no value or didn't finish, the electronic permittivity was typically 6% from the measured one, and no crystal's mean error was much over 10%, except in two compounds of Eu, whose values were 20 and 51% too high, but no tested crystal had a moment on a 4d or 5d metal."}, "notes": ["The indices and the reflectance, at normal incidence, hold well below the gap and above the vibrations, and the polarisability is by Clausius and Mossotti's relation. A single permittivity is a mean over directions, and the single index and the reflectance follow from the mean electronic permittivity. The principal indices are listed lowest first, and the birefringence is their spread.", "Tensors have x along a and y in the plane of a and b, and a Born tensor is that of the atom at its site's listed position, with a row for each direction of the field. An element's sites are numbered in the structure's order.", "The remaining notes are on the crystal's structure and ground state.", "r²SCAN can choose the wrong magnetic order, or give one to a crystal that really has none."], "caution": "Some of these results are doubtful; see the notes after them.", "structure": {"cell": {"a": 4.909, "c": 10.37}, "sites": [["Ag", "2a", 0, 0, 0], ["Ca", "2a", 0, 0, 0.3291], ["Zn", "2a", 0, 0, 0.6667], ["F", "4c", 0.1862, 0.1862, 0.8161], ["F", "4c", 0.1974, 0.1974, 0.5089], ["F", "4c", 0.2163, 0.2163, 0.166]], "relaxed_in": "r²SCAN", "starting_structure": "a calculated one from the Alexandria database"}, "values": {"electronic_permittivity": 2.52, "refractive_index": 1.59, "principal_refractive_indices": [1.56, 1.601, 1.601], "birefringence": 0.042, "reflectance_below_the_gap": 0.052, "electronic_polarisability_Å3_per_formula_unit": 10.0, "electronic_permittivity_tensor": [[2.56, 0, 0], [0, 2.56, 0], [0, 0, 2.43]], "born_charges_e": [{"site": "Ag", "mean": 2.34, "tensor": [[2.39, -0.43, 0], [-0.43, 2.39, 0], [0, 0, 2.24]]}, {"site": "Ca", "mean": 2.42, "tensor": [[2.4, -0.11, 0], [-0.11, 2.4, 0], [0, 0, 2.47]]}, {"site": "Zn", "mean": 2.42, "tensor": [[2.42, -0.08, 0], [-0.08, 2.42, 0], [0, 0, 2.41]]}, {"site": "F1", "mean": -1.18, "tensor": [[-1.09, -0.37, -0.03], [-0.37, -1.09, -0.03], [0, 0, -1.36]]}, {"site": "F2", "mean": -1.22, "tensor": [[-1.34, -0.71, 0.06], [-0.71, -1.34, 0.06], [0.03, 0.03, -0.99]]}, {"site": "F3", "mean": -1.19, "tensor": [[-1.18, -0.49, -0.13], [-0.49, -1.18, -0.13], [-0.06, -0.06, -1.21]]}]}, "ground_state": {"method": "r²SCAN", "program": "dft", "energy_above_hull_meV_per_atom": 75, "magnetic_order": "antiferromagnetic"}, "notes_on_the_results": {"notes": ["Where the gap without exact exchange is narrow or closed, as it is here, HSE06's electronic permittivity can be far off.", "The structure's stability wasn't tested in HSE06. In r²SCAN a vibration at Γ is imaginary, at 85i cm⁻¹.", "The remaining notes are on the crystal's structure and ground state.", "Without a U, the gap in r²SCAN of a compound with moments on an open d shell can be several times too narrow."]}, "run_times": {"this_property": ["HSE06 single point (36 atoms, 24 k-points, spin-polarised): 4.6 min on 16 vCPUs (Intel Xeon).", "HSE06 DFPT permittivity and Born charges with their ground state (36 atoms, 24 k-points, further k-points of its own for the field's response, spin-polarised): 31 min on 32 vCPUs (Intel Xeon).", "Together these used 18 vCPU-hours."]}}